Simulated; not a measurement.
{"formula": "Cu9S5", "space_group": "R-3m", "property": "Bader charges", "method": {"name": "r²SCAN, with Bader's analysis of the density", "program": "our DFT code", "known_error": "In our tests on over 100 crystals, our DFT code's and VASP's mean charges of an element differed by 0.01 e in the median, and by about 0.3 e at most, in perchlorates, where our DFT code's match a calculation with all the electrons."}, "notes": ["Sites are numbered by element in the order of the structure's list, and are given only where an element's atoms differ by 0.05 e or more.", "A Bader charge is not an oxidation state: in a salt it's usually smaller, and in an alloy it also counts how the atoms share the space.", "Our own script averages the atoms' charges, and gives any maximum of the density on a bond between two like atoms of a non-metal or metalloid to those atoms.", "Electrons between the atoms, as in an electride, count as an atom's unless the density has a maximum there."], "caution": "The crystal's structure or ground state is in some doubt; see the notes after the results.", "values": {"mean_charges_e": {"Cu": 0.49, "S": -0.89}, "charges_of_unlike_sites_e": {"Cu1": 0.46, "Cu2": 0.5, "Cu3": 0.54, "Cu4": 0.46, "Cu5": 0.5, "S1": -0.96, "S2": -0.9, "S3": -0.84}, "mean_basin_volumes_Å3": {"Cu": 12.3, "S": 19.0}}, "structure": {"cell": {"a": 3.853, "c": 48.072}, "sites": [["Cu", "3a", 0, 0, 0], ["Cu", "6c", 0, 0, 0.1481], ["Cu", "6c", 0, 0, 0.2517], ["Cu", "6c", 0, 0, 0.3625], ["Cu", "6c", 0, 0, 0.449], ["S", "3b", 0, 0, 0.5], ["S", "6c", 0, 0, 0.1], ["S", "6c", 0, 0, 0.2986]], "relaxed_in": "r²SCAN", "starting_structure": "a calculated one from the Materials Project"}, "ground_state": {"method": "r²SCAN", "program": "our DFT code", "energy_above_hull_meV_per_atom": 70, "magnetic_order": "none"}, "notes_on_the_results": {"notes": ["The remaining notes are on the crystal's structure and ground state.", "Learned potentials relaxed some other structures of this formula and put them higher, and DFT didn't calculate them, so one may still be lower."]}, "run_times": {"this_property": ["Our DFT code, r²SCAN single point with Bader charges (14 atoms, 484 k-points): 39 s on 4 vCPUs (AMD EPYC)."]}}